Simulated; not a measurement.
{"formula": "LaRhC2", "space_group": "P4_1", "property": "Seebeck coefficient against doping and temperature", "of": {"carriers": "electrons"}, "method": {"name": "Boltzmann equation at a constant relaxation time, on HSE06's bands with spin–orbit coupling, as our own script fitted them to its levels and r²SCAN's", "program": "The DFT code and BoltzTraP2 26.3.1", "known_error": "In our tests on five undoped semimetals at 300 K, it had the wrong sign in two, and missed the measured coefficients by 8 to 79 μV/K, while it gave another, Fe₂VAl, a false gap of about 1 eV. In later tests with the DFT code on ScAs and WSi₂, whose bands overlap by over 1 eV, it had the right signs, and missed their small coefficients by up to 7 μV/K. In our tests on 16 doped crystals with gaps under 1 eV in r²SCAN, it missed 66 measured coefficients by 20 μV/K in the median, and nine in ten by under 70."}, "notes": ["BoltzTraP2 interpolated the bands from 384 k-points that symmetry leaves distinct, and misses further points near the edges by about 2 meV.", "The undoped values hang on the gap, and the coefficient above all on the assumption that electrons and holes have the same relaxation time.", "Each mass is that of one parabolic band with as many electrons and the same conductivity or Seebeck coefficient. Those are of the electrons alone, and count the undoped crystal's own among them.", "The values without an axis are for grains of all orientations side by side.", "While one sign of carrier conducts, the coefficient depends on how the relaxation time changes with energy, and not on its length. The second set of values has scattering in proportion to the density of states, which in doped crystals missed measurements by more, nearly always falling short, and sometimes had the wrong sign.", "Doping only moves the Fermi level in the static crystal's bands, which is crude at 10²¹ per cm³. Phonon drag and polarons are left out, and whether the crystal can be so doped or so heated isn't calculated."], "caution": "Some of these results are doubtful; see the notes after them.", "values": {"net_doping_per_cm3": [1e+18, 1e+19, 1e+20, 1e+21], "seebeck_coefficient_microvolt_per_K": {"300 K": [-82, -329, -168, -52], "600 K": [52, 3, -194, -106], "900 K": [41, 29, -84, -143]}, "seebeck_coefficient_with_scattering_by_density_of_states_microvolt_per_K": {"300 K": [-127, -289, -143, 5], "600 K": [34, -9, -158, -30], "900 K": [57, 48, -40, -69]}, "seebeck_coefficient_by_axis_microvolt_per_K": {"a": {"300 K": [-2, -320, -170, -55], "600 K": [97, 49, -190, -117], "900 K": [69, 57, -63, -154]}, "c": {"300 K": [-439, -352, -162, -34], "600 K": [-275, -275, -207, -52], "900 K": [-213, -214, -203, -78]}}, "conductivity_over_relaxation_time_1e18_per_ohm_m_s": {"300 K": [0.11, 0.34, 3.1, 25], "600 K": [1.7, 1.7, 3.2, 24], "900 K": [5.1, 5.1, 5.4, 23]}, "conductivity_over_relaxation_time_by_axis_1e18_per_ohm_m_s": {"a": {"300 K": [0.13, 0.37, 3.3, 31], "600 K": [2.2, 2.2, 3.7, 30], "900 K": [6.9, 6.9, 6.9, 30]}, "c": {"300 K": [0.059, 0.28, 2.7, 13], "600 K": [0.62, 0.72, 2.2, 12], "900 K": [1.5, 1.6, 2.4, 10]}}, "undoped_seebeck_coefficient_microvolt_per_K": {"300 K": 68, "600 K": 58, "900 K": 43}, "undoped_seebeck_coefficient_with_scattering_by_density_of_states_microvolt_per_K": {"300 K": 2, "600 K": 39, "900 K": 58}, "undoped_seebeck_coefficient_by_axis_microvolt_per_K": {"a": {"300 K": 148, "600 K": 103, "900 K": 70}, "c": {"300 K": -421, "600 K": -275, "900 K": -213}}, "undoped_conductivity_over_relaxation_time_1e18_per_ohm_m_s": {"300 K": 0.11, "600 K": 1.7, "900 K": 5.1}, "undoped_conductivity_over_relaxation_time_by_axis_1e18_per_ohm_m_s": {"a": {"300 K": 0.14, "600 K": 2.3, "900 K": 7.0}, "c": {"300 K": 0.045, "600 K": 0.61, "900 K": 1.5}}, "undoped_carriers_of_each_sign_per_cm3": {"300 K": 1.4e+18, "600 K": 2.5e+19, "900 K": 8.2e+19}, "fermi_level_above_the_conduction_band_bottom_eV": {"300 K": [-0.08, -0.04, 0.03, 0.22], "600 K": [-0.09, -0.08, -0.01, 0.2], "900 K": [-0.09, -0.09, -0.04, 0.17]}, "conductivity_mass_in_electron_masses": {"300 K": [0.86, 0.87, 0.91, 1.1], "600 K": [0.97, 0.97, 0.99, 1.2], "900 K": [1.1, 1.1, 1.1, 1.2]}, "seebeck_mass_in_electron_masses": {"300 K": [1.6, 1.6, 1.6, 1.7], "600 K": [1.5, 1.5, 1.5, 1.9], "900 K": [1.7, 1.7, 1.7, 2.0]}, "highest_power_factor_over_relaxation_time_1e10_W_per_m_K2_s": {"300 K": 8.7, "600 K": 27, "900 K": 47}, "doping_at_that_power_factor_per_cm3": {"300 K": 1e+20, "600 K": 1e+21, "900 K": 1e+21}, "seebeck_coefficient_at_that_power_factor_microvolt_per_K": {"300 K": -162, "600 K": -106, "900 K": -143}, "gap_of_these_bands_eV": 0.19}, "structure": {"cell": {"a": 3.981, "c": 15.32}, "sites": [["La", "4a", 0.1509, 0.1501, 0], ["Rh", "4a", 0.34, 0.3512, 0.5938], ["C", "4a", 0.1561, 0.6554, 0.1373], ["C", "4a", 0.3317, 0.3521, 0.4589]], "relaxed_in": "r²SCAN", "starting_structure": "a calculated one from the Materials Project"}, "ground_state": {"method": "r²SCAN", "program": "dft", "energy_above_hull_meV_per_atom": 0, "magnetic_order": "none"}, "notes_on_the_results": {"notes": ["The bands are r²SCAN's, corrected by a fit to HSE06's own levels at 36 k-points. Near the edges the fit misses a point that is left out of it by about 3 meV, on average.", "The bands have a gap of 0.19 eV, against next to no gap or overlap in r²SCAN with spin–orbit coupling. HSE06 was made self-consistent on a thin k-mesh, which can widen a narrow gap by about 0.05 eV. HSE06 places f bands only roughly, so these results would be unreliable if the narrow f bands of La lay near a band edge, which this calculation doesn't tell.", "Within 0.3 eV of their bottom, the conduction bands have minima at a point near k = (0.5, 0.4, 0) (4 valleys, with one spin), at a point near k = (0.5, 0.41, 0) (4 valleys, with one spin, 0.02 eV higher), at a point near k = (0.5, 0.42, 0.5) (4 valleys, 0.17 eV higher) and at X (2 valleys, 0.26 eV higher). Here k is in the reciprocal axes of the conventional cell. Valleys with a barrier of under 15 meV between them count as one. Where the coupling parts the spins, a valley that is named for a point may lie beside it.", "If the real crystal has a gap, even HSE06 may leave it too narrow or closed, since the structure was relaxed without one, which can move the bonds that set it.", "The undoped crystal's own electrons and holes change the coefficient by 10 μV/K or more up to 10¹⁹ per cm³ at 300 K, up to 10²⁰ at 600 K and up to 10²⁰ at 900 K, and the second set's often at heavier doping and lower temperature too. Those values, of which some even have their sign reversed, hang on the gap, and on giving electrons and holes the same relaxation time.", "The highest power factor is sought among the dopings of 10¹⁷ to 10²¹ per cm³ that give the coefficient the carriers' own sign, and leave the Fermi level within 0.5 eV of the gap. At 600 and 900 K it is still rising at one of those limits.", "The remaining notes are on the crystal's structure and ground state.", "The ground state's bands, in r²SCAN, touch or overlap only slightly, and that functional can close a real gap."]}, "run_times": {"this_property": ["r²SCAN+SOC single point with band energies, 9 runs (16 atoms, 256 k-points): from 56 s (bands at 4 k-points) to 2.1 min (bands at 77 k-points) on 16 vCPUs (AMD EPYC), summing to 13 min.", "Gaussian-process model of a hybrid's correction to the bands, 3 runs: 3 s each on 4 vCPUs (AMD EPYC), summing to 9 s.", "HSE06+SOC single point with band energies, 2 runs (16 atoms, 18 k-points, light settings): 4.9 min (bands at 12 k-points) and 8.0 min (bands at 18 k-points) on 16 vCPUs (AMD EPYC).", "BoltzTraP2, band interpolation and Boltzmann transport (16 atoms, 18 bands, 384 irreducible k-points): 7 s on 4 vCPUs (AMD EPYC).", "BoltzTraP2, band interpolation and search for valleys (16 atoms, 18 bands, 384 irreducible k-points): 5 s on 4 vCPUs (AMD EPYC).", "Together these used 7.1 vCPU-hours."]}}